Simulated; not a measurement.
{"formula": "Li2AgAsI6", "space_group": "R3", "property": "orbital make-up of the electronic states", "method": {"name": "r²SCAN+rVV10, with Löwdin's projections of the states", "program": "our DFT code", "known_error": "In our tests on 61 crystals, our DFT code and VASP agreed within 0.05 eV on a centre and 1 point on a share nine times in ten, but another choice of orbitals often changes a share by 10 to 60% of itself, and typically moves a centre by 0.1 eV, or by 0.3 for an early metal's d and 0.7 for a metal's p."}, "notes": ["Our DFT code projects the states on free atoms' orbitals, made orthogonal by Löwdin's method, and our own script averages over energy, so counts and shares are approximate.", "A shell's centre is the mean energy of the middle 80% of its filled states, over all its element's atoms, and its marks are the means around their 10% and 90% points. Its count includes its share of the bonds, so a formally empty shell has one too.", "Energies are from the valence-band top, and states are counted down to −12 eV, or −17 for As 4s, As 4p and I 5p. A shell may have gaps between its marks, so its centre is a mean and needn't be a level. Weight in a distant band can pull a mark far out, and the centre too.", "The shares of the highest filled and the lowest empty state are means over any states that are degenerate with them. Those within 0.3 eV can differ, since a flatter band nearby can outweigh that state.", "The rest of the states lies in shells that aren't named, such as most elements' outer s, or in no orbital, as between the atoms. Most metals' empty p shells aren't projected on, so their neighbours' counts and shares take in part of that weight.", "These states are calculated without spin–orbit coupling, which would split I 5p.", "The remaining notes are on the crystal's structure and ground state.", "r²SCAN+rVV10 puts Cu's and Ag's filled d levels too high, so such a compound's gap is typically 1 to 2 eV too narrow, and can close."], "values": {"filled_shells": {"Ag 4d": {"electrons_per_atom": 9.9, "centre_eV": -2.99, "lower_mark_eV": -3.7, "upper_mark_eV": -1.4}, "As 4s": {"electrons_per_atom": 2.0, "centre_eV": -10.35, "lower_mark_eV": -13.4, "upper_mark_eV": -2.8}, "As 4p": {"electrons_per_atom": 2.7, "centre_eV": null, "lower_mark_eV": null, "upper_mark_eV": -2.0}, "I 5p": {"electrons_per_atom": 5.4, "centre_eV": -1.93, "lower_mark_eV": -4.0, "upper_mark_eV": -0.6}}, "shares_within_0.3_eV_of_the_valence_band_top_percent": {"I 5p": 79, "Ag 4d": 16, "As 4s": 3, "As 4p": 1, "the rest": 1}, "shares_within_0.3_eV_of_the_conduction_band_bottom_percent": {"As 4p": 46, "I 5p": 34, "the rest": 19}, "shares_of_the_highest_filled_state_percent": {"I 5p": 77, "Ag 4d": 17, "As 4s": 5, "the rest": 1}, "shares_of_the_lowest_empty_state_percent": {"As 4p": 43, "I 5p": 34, "the rest": 23}}, "structure": {"cell": {"a": 7.321, "c": 20.223}, "sites": [["Li", "3a", 0, 0, 0], ["Li", "3a", 0, 0, 0.4903], ["Ag", "3a", 0, 0, 0.1821], ["As", "3a", 0, 0, 0.6731], ["I", "9b", 0.0081, 0.6903, 0.5875], ["I", "9b", 0.0158, 0.335, 0.7524]], "relaxed_in": "r²SCAN+rVV10", "starting_structure": "a calculated one from the Alexandria database"}, "ground_state": {"method": "r²SCAN+rVV10", "program": "our DFT code", "energy_above_hull_meV_per_atom": 30, "magnetic_order": "none"}, "notes_on_the_results": {"notes": ["Part of As 4p lies far down, among the s bands, which pull its lower mark down to −9.6 eV, and can pull its centre too, which comes out at −4.18 eV, so neither is given as a value."]}, "run_times": {"this_property": ["Our DFT code, r²SCAN+rVV10 single point with density of states (10 atoms, 4×4×4 k-mesh, 9×9×9 k-mesh for the density of states): 83 s on 16 vCPUs (Intel Xeon)."]}}